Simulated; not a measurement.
{"formula": "Y2PtGe6", "space_group": "Cmce", "property": "relaxed structure and formation energy", "method": {"name": "r²SCAN", "program": "dft", "known_error": "On alloys and other crystals with few anions or none in our tests, it missed measured formation enthalpies by 0.05 eV per atom and volumes by 1.5% on average. Its competing phases and elements may have used any of our builds. Put on one zero, their energies agreed within 0.13 meV per atom in nine of ten, but about one magnetic run in fifty ended in another state."}, "notes": ["A learned potential took the relaxation's first steps, and DFT finished it. No distortion of lower symmetry was looked for, except any that an order of spins or orbitals brings, so the crystal may be unstable against one.", "The values with spin–orbit coupling rest on a further run, with no atom moved. All the others leave it out.", "The hull is built from a list of measured and predicted phases of these elements, in the same method. Most of those were relaxed by a learned potential and then loosely by DFT, which in a few left the potential's cell as it was.", "In our tests the cohesive energies of 22 transition metals missed by 0.4 eV per atom on average, and a compound carries its elements' errors in proportion.", "The states at the Fermi level are averaged over about 0.1 eV.", "A label such as Ge1 counts that element's sites, in the structure's order.", "The formation energy is relative to hcp Y (ferromagnetic in r²SCAN, unlike the real metal; the moments lower that metal by about 40 meV per Y atom), fcc Pt and diamond Ge."], "structure": {"cell": {"a": 8.146, "b": 8.043, "c": 21.793}, "sites": [["Y", "16g", 0.2489, 0.1246, 0.0804], ["Pt", "8f", 0, 0.1258, 0.8584], ["Ge", "8f", 0, 0.096, 0.3063], ["Ge", "8f", 0, 0.1198, 0.541], ["Ge", "8f", 0, 0.1309, 0.9713], ["Ge", "8f", 0, 0.1532, 0.1933], ["Ge", "16g", 0.2228, 0.1254, 0.6935]], "relaxed_in": "r²SCAN", "before_relaxation": {"source": "a guess, made by putting other elements into another crystal's structure, and relaxing or resizing it with learned potentials", "space_group": "Cmce", "cell": {"a": 8.217, "b": 8.084, "c": 21.596}, "sites": [["Y", "16g", 0.2491, 0.1246, 0.081], ["Pt", "8f", 0, 0.1246, 0.8581], ["Ge", "8f", 0, 0.0963, 0.3072], ["Ge", "8f", 0, 0.118, 0.5415], ["Ge", "8f", 0, 0.1331, 0.9715], ["Ge", "8f", 0, 0.1539, 0.193], ["Ge", "16g", 0.2235, 0.1249, 0.6931]]}}, "values": {"formation_energy_eV_per_atom": -0.66, "energy_above_hull_meV_per_atom": 0, "cohesive_energy_eV_per_atom": 4.79, "band_gap_eV": 0.0, "states_at_fermi_level_per_eV_per_atom": 0.18, "unenhanced_sommerfeld_coefficient_mJ_per_K2_per_mol_of_atoms": 0.42, "density_g_per_cm3": 7.52, "volume_Å3_per_atom": 19.83, "magnetic_order": "none", "formation_energy_with_spin_orbit_eV_per_atom": -0.656, "band_gap_with_spin_orbit_eV": 0.0, "states_at_fermi_level_with_spin_orbit_per_eV_per_atom": 0.18, "dimensions_of_bonding": 3, "is_polar": false, "nearest_neighbours_Å": {"Ge–Ge": 2.45, "Pt–Ge": 2.46, "Y–Ge": 2.97}, "neighbours": {"Y": "10 Ge at 2.97 to 3.34 Å and 2 Pt at 3.15 and 3.16 Å", "Pt": "5 Ge (1 at 2.46, 2 at 2.51 and 2 at 2.53 Å) and 4 Y (2 at 3.15 and 2 at 3.16 Å)", "Ge1, Ge4 and Ge5": "3 Ge at 2.50 to 2.54 Å, 1 Pt at 2.51 to 2.53 Å and 2 Y at 3.19 to 3.21 Å [2 more Ge at 3.18 Å]", "Ge2": "2 Ge at 2.51 and 2.63 Å (100° apart) and 6 Y (2 at 2.97, 2 at 3.01 and 2 at 3.34 Å)", "Ge3": "2 Ge at 2.45 and 2.51 Å, 1 Pt at 2.46 Å and 6 Y (2 at 3.05, 2 at 3.10 and 2 at 3.13 Å)"}, "lowest_mixture_of_other_formulas": [{"formula": "YPtGe2", "space_group": "Immm", "share_of_atoms": 0.444, "formation_energy_eV_per_atom": -0.937, "structure_is_from": "the Materials Project"}, {"formula": "Y3Ge5", "space_group": "Fdd2", "share_of_atoms": 0.296, "formation_energy_eV_per_atom": -0.774, "structure_is_from": "the Materials Project"}, {"formula": "Ge", "share_of_atoms": 0.259}], "energy_above_that_mixture_meV_per_atom": -14}, "notes_on_the_results": {"notes": ["Learned potentials relaxed some other structures of this formula and put them higher, and DFT didn't calculate them. The nearest is in space group Amm2, and is estimated to lie about 95 meV per atom higher.", "The relaxed crystal is itself among the listed phases, one built by analogy with a form of Dy₂PdGe₆.", "No lower state came from starting with parallel spins."]}, "run_times": {"relaxation_and_ground_state": ["The learned potential PET-MAD, first guess at the structure, which DFT may not use (36 atoms): 12 s on 4 vCPUs (AMD EPYC).", "r²SCAN single point, 5 runs (36 atoms): from 16 s (50 k-points, light settings) to 63 s (50 k-points, spin-polarised, light settings) on 16 vCPUs (Intel Xeon), summing to 3.2 min.", "r²SCAN relaxation, 2 runs (36 atoms): 46 s (50 k-points, 6 steps) and 69 s (144 k-points, 4 steps) on 16 vCPUs (Intel Xeon).", "r²SCAN single point with band energies (36 atoms, 64 k-points, bands at 68 k-points): 53 s on 16 vCPUs (Intel Xeon).", "r²SCAN single point with density of states (36 atoms, 36 k-points, 288-point k-mesh for the density of states): 1.8 min on 16 vCPUs (Intel Xeon).", "r²SCAN+SOC single point with density of states (36 atoms, 36 k-points, 288-point k-mesh for the density of states): 3.4 min on 16 vCPUs (Intel Xeon).", "Together these used 3.0 vCPU-hours."]}}